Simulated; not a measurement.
{"formula": "KMg(NH)(NH2)", "space_group": "Pnma", "property": "lattice thermal conductivity", "of": {"temperature_K": 600}, "method": {"name": "the phonons' Boltzmann equation with three-phonon, four-phonon and isotope scattering, and wave-like tunnelling between branches, on forces from r²SCAN", "program": "The DFT code, phono3py 4.13 and FourPhonon 1.3, with our own scripts for the force constants", "known_error": "In our tests near 300 K, some in PBEsol, crystals that were too anharmonic for this method or had imaginary modes came out at 0.3 to 4 times the measured value."}, "notes": ["An element's sites are numbered in the order in which the structure lists them.", "Wavevectors q are in the reciprocal axes of the conventional cell.", "The remaining notes are on the crystal's structure and ground state.", "The gap in r²SCAN is typically 20 to 30% too narrow, by our tests."], "caution": "Some of these results are doubtful; see the notes after them.", "structure": {"cell": {"a": 9.433, "b": 3.649, "c": 9.788}, "sites": [["K", "4c", 0.2372, 0.25, 0.1713], ["Mg", "4c", 0.4617, 0.25, 0.896], ["N", "4c", 0.0068, 0.25, 0.8106], ["N", "4c", 0.1245, 0.25, 0.4586], ["H", "4c", 0.2328, 0.25, 0.4602], ["H", "8d", 0.0428, 0.0328, 0.8657]], "relaxed_in": "r²SCAN", "starting_structure": "a measured one, of the deuterated compound, from the Crystallography Open Database"}, "values": {"conductivity_W_per_m_K": null}, "ground_state": {"method": "r²SCAN", "program": "dft", "energy_above_hull_meV_per_atom": 0, "magnetic_order": "none"}, "notes_on_the_results": {"notes": ["The conductivity isn't settled, since in displacements as large as thermal motion's at 600 K the cubic forces are 30.8% of the harmonic ones, and we trust force constants of the lattice at rest only up to 30%. The fitted force constants give no imaginary phonon.", "Its phonons' widths are on average 94.8% of their frequencies, counting none as over 100%, where we trust this perturbation theory only up to 8%. Without four-phonon scattering, whose calculated rates are unsure once they are so high, the mean width would be 9.8%. The solution itself came to 1.69 W/(m K), as a mean over directions. That and the figures below may be far off, and count as no values. In our tests, crystals that were too anharmonic mostly came out at 0.4 to 0.9 times their measured conductivities, but CuI at 4 times. The force constants were fitted to the forces in 50 randomly displaced supercells, with Born charges found by perturbation theory with r²SCAN.", "By direction, the solution came to 1.37 W/(m K) along a, 2.58 along b and 1.11 along c. These values by direction aren't settled, since the mesh of phonons is too coarse for them.", "The heat capacity is 2.67 MJ/(m³ K). In displacements as large as classical thermal motion's, the cubic forces are 31% of the harmonic ones. The strongest bonds set that figure, which says little of a loosely held atom. Over all the modes, most of which carry little heat, the phonons' widths are on average 94.8% of their frequencies, and would be 9.8% without four-phonon scattering. Four-phonon collisions make 89% of the scattering of those that carry the heat.", "Half of the heat is carried by phonons below 57 cm⁻¹, and nine tenths below 222, in a spectrum that reaches 3517 and whose widest gap runs from 1595 to 3424. Half is carried by free paths of over 0.39 nm, in modes that hold 0.59% of the heat capacity. Half is carried by phonons that are faster than 2.4 km/s, and half by those that live longer than 0.12 ps. These medians follow whichever modes still carry the heat, so more scattering can raise them.", "By frequency, in steps of 50 cm⁻¹ from zero, the shares of the heat are 36, 36, 8, 5, 8, 1 and 1%, with 5% above 350. By branch, counted from the lowest at each wavevector, the first 6 carry 16, 13, 9, 22, 4 and 2%, and the other 78 together 34%.", "These are the 8 modes with the largest shares of the heat on this mesh of 275 wavevectors, each with its number of equivalent wavevectors, its frequency, speed and lifetime, and their joint share: branch 4 at q = (0, 1/11, 1/5), ×4, 57 cm⁻¹, 5.4 km/s, 0.46 ps, 8.9%; branch 4 at q = (0, 1/11, 0), ×2, 52 cm⁻¹, 5.8 km/s, 0.38 ps, 5.4%; branch 4 at q = (1/5, 1/11, 1/5), ×8, 61 cm⁻¹, 4.6 km/s, 0.12 ps, 3.0%; branch 1 at q = (1/5, 0, 1/5), ×4, 18 cm⁻¹, 1.9 km/s, 1.2 ps, 2.5%; branch 1 at q = (1/5, 0, 0), ×2, 19 cm⁻¹, 2.6 km/s, 0.93 ps, 2.3%; branch 2 at q = (0, 1/11, 0), ×2, 23 cm⁻¹, 2.7 km/s, 0.72 ps, 2.2%; branch 1 at q = (0, 0, 1/5), ×2, 19 cm⁻¹, 2.7 km/s, 0.89 ps, 2.1%; branch 2 at q = (0, 0, 1/5), ×2, 20 cm⁻¹, 2.6 km/s, 0.84 ps, 1.9%. The modes nearest Γ also stand for the longer waves that the mesh misses, so their shares, and those of the lowest frequencies, depend on the mesh. The four-phonon rates are sampled at random, so the lifetime and share of a mode that is scattered mostly that way can be far off.", "It would be 48% higher without four-phonon scattering, the same with one isotope of each element, and the same by relaxation times, which treat every collision as resisting the flow. Tunnelling between modes gives 97% of it, or 1.6 W/(m K), which is left out of the shares of the heat above. In grains of 100 nm, whose walls scatter every phonon, it is 1.69 W/(m K), or 100% as much. That includes 1.6 W/(m K) of tunnelling, which was calculated again with the walls' scattering added to the modes' widths. Of the heat in those grains, tunnelling aside, half is carried below 57 cm⁻¹ and nine tenths below 222, and the lowest three branches carry 37%. Tunnelling isn't calculated again for the mean values without four-phonon scattering and with one isotope of each element, but is held at 1.6 W/(m K).", "By the fitted force constants, the lowest optical mode at Γ is 34 cm⁻¹, with 82% of its kinetic energy on K and 11% on N; and the lowest mode of the waves that double the cell, at q = (0, 0, 1/2), is 36 cm⁻¹, moving the atoms mostly along a, with 67% of its kinetic energy on K, 18% on N (12% on N1) and 10% on Mg. Under 40 cm⁻¹ the fit can be off by tens of cm⁻¹, and can hide a weak instability. A mode can be low because its atoms are heavy, so these shares needn't show which atom is held most loosely.", "At 600 K its phonons are strongly damped. Heat then also shifts their frequencies, which is left out, and can change the value by a third or more. The widths and the four-phonon share may be too high, and the conductivity too low, since the crystal has stiff bonds, with phonons up to 3517 cm⁻¹, and where such bonds swing, as in a molecular ion, this method can overstate four-phonon scattering. Hydrogen's zero-point motion is large, and its effect on the force constants is left out. In our test, r²SCAN gave LiH 1.5 times its measured conductivity, and NaH 3 times a pressed pellet's.", "A separate calculation of its harmonic spectrum, by frozen waves, found no imaginary mode at its own wavevectors."]}, "run_times": {"this_property": ["Drawing of randomly displaced supercells: 3 s on 4 vCPUs (AMD EPYC).", "r²SCAN single point, 54 runs: from 6 s (140 atoms, 1 k-point) to 27 s (140 atoms, 2×2×2 k-mesh) on 16 vCPUs, summing to 9.6 min.", "r²SCAN DFPT permittivity and Born charges with their ground state (28 atoms, 40 k-points, further k-points of its own for the field's response): 23 s on 16 vCPUs (AMD EPYC).", "phono3py and FourPhonon, phonon Boltzmann transport with three-phonon scattering and randomly sampled four-phonon processes, after a fit of force constants to given forces (28 atoms, 275 three-phonon q-points): 4.3 min on 16 vCPUs (Intel Xeon).", "Together these used 3.8 vCPU-hours."]}}